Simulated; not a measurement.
{"formula": "CaNb3O8", "space_group": "Cm", "property": "magnetic ground state among collinear orders", "method": {"name": "r²SCAN", "program": "dft", "known_error": "On oxides and halides that come out as metals without a U in our tests, it told rightly whether a magnet has a net moment or is an antiferromagnet in 25 of 44, and gave moments to 32 of 38 that have no magnetic order. Its competing phases and elements may have used one too. Put on one zero, their energies agreed within 0.13 meV per atom in nine of ten, but about one magnetic run in fifty ended in another state."}, "notes": ["The moments are spins alone, and a site's is that within a sphere whose radius is about 0.4 of its atom's shortest bond.", "A label such as Nb1 counts that element's sites, in the structure's order.", "The polarisation is averaged over about 0.1 eV.", "Without a U, r²SCAN can turn an insulating oxide or halide with moments into a metal.", "r²SCAN can give a metal moments that are too large, or that the real one lacks, and can choose the wrong order."], "caution": "Some of these results are doubtful; see the notes after them.", "values": {"magnetic_order": "ferromagnetic", "kind_of_order_is_decided_in_this_method": false, "net_moment_μB_per_formula_unit": 0.98, "magnetisation_T": 0.066, "site_moments_μB": {"Nb1": 0.1, "Nb2": 0.07, "Nb3": 0.29, "O3": -0.03}, "spin_polarisation_at_fermi_level_percent": 18, "list_of_orders": [{"order": "parallel spins", "energy_meV_per_magnetic_atom": 0}, {"order": "spins opposed in none of the Nb3–Nb3 pairs at 3.92 Å, none at 6.88 Å and all at 6.93 Å", "energy_meV_per_magnetic_atom": 0.9}, {"order": "spins opposed in half of the Nb3–Nb3 pairs at 3.92 Å, 1/4 at 6.88 Å and none at 6.93 Å", "energy_meV_per_magnetic_atom": 2.1}, {"order": "spins opposed in none of the Nb3–Nb3 pairs at 3.92 Å, all at 6.88 Å and none at 6.93 Å", "energy_meV_per_magnetic_atom": 5.0}, {"order": "spins opposed in all of the Nb3–Nb3 pairs at 3.92 Å, half at 6.88 Å and none at 6.93 Å", "energy_meV_per_magnetic_atom": 39}]}, "structure": {"cell": {"a": 13.183, "b": 3.917, "c": 6.931, "beta": 105.27}, "sites": [["Ca", "2a", 0, 0, 0], ["Nb", "2a", 0.0973, 0, 0.5838], ["Nb", "2a", 0.2967, 0, 0.0075], ["Nb", "2a", 0.3896, 0, 0.5821], ["O", "2a", 0.0719, 0, 0.3218], ["O", "2a", 0.1514, 0, 0.914], ["O", "2a", 0.2503, 0, 0.6389], ["O", "2a", 0.3388, 0, 0.2988], ["O", "2a", 0.4255, 0, 0.9027], ["O", "2a", 0.5555, 0, 0.6101], ["O", "2a", 0.8161, 0, 0.0097], ["O", "2a", 0.937, 0, 0.62]], "relaxed_in": "r²SCAN", "starting_structure": "a calculated one from the Alexandria database"}, "ground_state": {"method": "r²SCAN", "program": "dft", "energy_above_hull_meV_per_atom": 97}, "notes_on_the_results": {"notes": ["By their coarse meshes of k-points, the list's energies can be several meV off.", "The magnetic order is undecided, since the lowest states are too close to rank with confidence. One of them has opposed spins and no net moment, and the values are for another. The pairs that O bridges at over 140° are Nb–O–Nb at 3.92 Å (145°).", "This is the lowest state found from 11 collinear starts. The list's distances and energies, per magnetic atom, are from rougher runs with fewer k-points, on the structure relaxed from parallel spins. With the full k-points, and relaxed only where that promised a gain, the best other state of short period lies 0.8 meV per magnetic atom higher. Most of the moment lies outside the spheres of the atoms that count as magnetic, so these energies aren't couplings between those atoms' spins. An order that turns over less often, as with two layers up and two down, lies closer to parallel spins, at +0.6 meV per magnetic atom with the full k-points, but isn't counted as the best other state. The gap depends on the order: in r²SCAN and on the same k-points, another state, with opposed spins and no net moment, has a gap of 0.26 eV. The list leaves out further states, from +39 up. The atoms that count as magnetic here are 1/3 of the Nb.", "The majority spin has a gap of 0.24 eV, with the Fermi level within 0.05 eV of its lower edge."]}}